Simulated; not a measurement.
{"formula": "BaAcAlTe4", "space_group": "P2_1/m", "property": "orbital make-up of the electronic states", "method": {"name": "r²SCAN+rVV10, with Löwdin's projections of the states", "program": "our DFT code", "known_error": "In our tests on 61 crystals, our DFT code and VASP agreed within 0.05 eV on a centre and 1 point on a share nine times in ten, but another choice of orbitals often changes a share by 10 to 60% of itself, and typically moves a centre by 0.1 eV, or by 0.3 for an early metal's d and 0.7 for a metal's p."}, "notes": ["Our DFT code projects the states on free atoms' orbitals, made orthogonal by Löwdin's method, and our own script averages over energy, so counts and shares are approximate.", "A shell's centre is the mean energy of the middle 80% of its filled states, over all its element's atoms, and its marks are the means around their 10% and 90% points. Its count includes its share of the bonds, so a formally empty shell has one too.", "Energies are from the valence-band top, and states are counted down to −12 eV, or −17 for Ba 5p, Al 3p, Ac 6d, Te 5s and Te 5p. A shell may have gaps between its marks, so its centre is a mean and needn't be a level. Weight in a distant band can pull a mark far out, and the centre too.", "The shares of the highest filled and the lowest empty state are means over any states that are degenerate with them. Those within 0.3 eV can differ, since a flatter band nearby can outweigh that state.", "The rest of the states lies in shells that aren't named, such as most elements' outer s, or in no orbital, as between the atoms. Most metals' empty p shells aren't projected on, so their neighbours' counts and shares take in part of that weight.", "The empty d shell of Ba is projected on for the shares, and not for the counts.", "The d shells of Ba and Ac are wide enough to take in part of the neighbours' states, so their weight in the filled states can be too high.", "The f shell of Ac is empty in the free atom, so its count is mixed in from other states, and its weight in the filled states depends much on the projection.", "These states are calculated without spin–orbit coupling, which would split Ba 5p and Te 5p.", "The remaining notes are on the crystal's structure and ground state.", "Without spin–orbit coupling, a narrow gap in r²SCAN+rVV10 of a compound of Sb, Te, Hg or Tl can be too wide as well as too narrow.", "With spin–orbit coupling a gap in r²SCAN+rVV10 is usually too narrow, so it needn't be nearer the real one than the gap without."], "values": {"filled_shells": {"Ba 5p": {"electrons_per_atom": 6.0, "centre_eV": -13.69, "lower_mark_eV": -13.8, "upper_mark_eV": -13.3}, "Al 3p": {"electrons_per_atom": 1.9, "centre_eV": null, "lower_mark_eV": null, "upper_mark_eV": -2.1}, "Ac 6d": {"electrons_per_atom": 1.8, "centre_eV": null, "lower_mark_eV": null, "upper_mark_eV": -1.2}, "Ac 5f": {"electrons_per_atom": 0.4, "centre_eV": -3.1, "lower_mark_eV": -10.6, "upper_mark_eV": -0.9}, "Te 5s": {"electrons_per_atom": 1.7, "centre_eV": -10.68, "lower_mark_eV": -11.4, "upper_mark_eV": -8.2}, "Te 5p": {"electrons_per_atom": 4.7, "centre_eV": -2.14, "lower_mark_eV": -4.0, "upper_mark_eV": -0.9}}, "shares_within_0.3_eV_of_the_valence_band_top_percent": {"Te 5p": 92, "Ac 6d": 2, "Al 3p": 1, "Ac 5f": 1, "Ba 5d": 1, "Te 5s": 1, "the rest": 2}, "shares_within_0.3_eV_of_the_conduction_band_bottom_percent": {"Ac 6d": 47, "Ba 5d": 32, "Te 5p": 8, "Al 3p": 3, "Ac 5f": 1, "Te 5s": 1, "the rest": 8}, "shares_of_the_highest_filled_state_percent": {"Te 5p": 94, "Ac 6d": 3, "Al 3p": 1, "Ba 5d": 1, "the rest": 2}, "shares_of_the_lowest_empty_state_percent": {"Ac 6d": 48, "Ba 5d": 35, "Te 5p": 6, "Al 3p": 3, "Ac 5f": 1, "Te 5s": 1, "the rest": 7}}, "structure": {"cell": {"a": 7.527, "b": 7.594, "c": 9.392, "beta": 107.79}, "sites": [["Ba", "2e", 0.2503, 0.25, 0.0624], ["Al", "2e", 0.7753, 0.25, 0.6908], ["Ac", "2e", 0.2332, 0.25, 0.5579], ["Te", "2e", 0.5842, 0.25, 0.4092], ["Te", "2e", 0.5856, 0.25, 0.8788], ["Te", "4f", 0.0105, 0.5102, 0.7438]], "relaxed_in": "r²SCAN+rVV10", "starting_structure": "a calculated one from the Alexandria database"}, "ground_state": {"method": "r²SCAN+rVV10", "program": "our DFT code", "energy_above_hull_meV_per_atom": 22, "magnetic_order": "none"}, "notes_on_the_results": {"notes": ["Part of Al 3p lies far down, among the s bands, which pull its lower mark down to −10.8 eV, and can pull its centre too, which comes out at −5.29 eV, so neither is given as a value.", "Part of Ac 6d lies far down, among the s bands, which pull its lower mark down to −10.7 eV, and can pull its centre too, which comes out at −3.27 eV, so neither is given as a value.", "The highest energy at which Ba 5p holds most of the states is −13.57 eV, and the next band begins 1.75 eV above that."]}, "run_times": {"this_property": ["Our DFT code, r²SCAN+rVV10 single point with density of states, 2 runs (14 atoms, 48 k-points, 448-point k-mesh for the density of states): 2.2 to 3.6 min each on 16 vCPUs (Intel Xeon).", "Of these, the runs added for the analysis of the shells (methods run: r²SCAN+rVV10) used 35 vCPU-minutes.", "Of these, the runs added for the analysis of the band edges (methods run: r²SCAN+rVV10) used 58 vCPU-minutes.", "A calculation may also rest on runs that weren't added for it."]}}